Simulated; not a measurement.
{"formula": "Cu2(OH)3Cl", "space_group": "Pnma", "property": "a calculation that gave no result", "of": {"calculation": "magnetocrystalline anisotropy", "settings": {"functional": "r2SCAN", "self-consistent": false}}, "method": {"name": "magnetocrystalline anisotropy, for the crystal as relaxed in r²SCAN+U (U = 3 eV on Cu)", "program": "dft"}, "notes": ["The remaining notes are on the crystal's structure and ground state.", "In our tests on ten oxides and oxychlorides of divalent Cu, the gap in r²SCAN with a U missed measured ones by 0.4 eV on average, and was from 1.0 too narrow to 0.4 too wide.", "r²SCAN+U can choose the wrong magnetic order, or give one to a crystal that really has none."], "caution": "The crystal's structure or ground state is in some doubt; see the notes after the results.", "structure": {"cell": {"a": 6.015, "b": 6.884, "c": 9.101}, "sites": [["Cu", "4a", 0, 0, 0], ["Cu", "4c", 0.1866, 0.25, 0.2557], ["O", "4c", 0.1491, 0.25, 0.9982], ["O", "8d", 0.0627, 0.5657, 0.7887], ["H", "4c", 0.2987, 0.25, 0.9578], ["H", "8d", 0.0768, 0.0473, 0.7244], ["Cl", "4c", 0.1465, 0.25, 0.5586]], "relaxed_in": "r²SCAN+U (U = 3 eV on Cu)", "starting_structure": "a measured one from the Crystallography Open Database"}, "ground_state": {"method": "r²SCAN+U", "program": "dft", "energy_above_hull_meV_per_atom": 0, "magnetic_order": "ferrimagnetic", "kind_of_order_is_decided_in_this_method": false}, "notes_on_the_results": {"notes": ["The anisotropy is not settled, since second variation couldn't be solved, and self-consistent runs alone aren't made for an order of so low a symmetry. The finest k-mesh has 48 points, with a smearing of 0.05 eV.", "The remaining notes are on the crystal's structure and ground state.", "The magnetic order is undecided, since the lowest states are too close to rank with confidence.", "The gap depends on the order: in r²SCAN+U and on the same k-points, another state, with opposed spins and no net moment, has a gap that is 0.09 eV wider.", "In its magnetic order, a distortion shifts atoms by up to 0.01 Å, which is averaged out in the structure that is given."]}, "run_times": {"this_calculation": ["r²SCAN single point with force-theorem magnetic anisotropy, stopped by an error (36 atoms, 24 k-points, spin-polarised): 3.1 min on 16 vCPUs (Intel Xeon).", "r²SCAN single point, 2 runs (36 atoms, spin-polarised): 68 s (24 k-points) and 1.8 min (48 k-points) on 16 vCPUs (Intel Xeon).", "pymatgen, Ewald sums of magnetic dipoles: 1 s on 4 vCPUs (AMD EPYC).", "Together these used 97 vCPU-minutes."]}}